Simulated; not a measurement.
{"formula": "AgFeP2O7", "space_group": "P2_1/c", "property": "Bader charges", "method": {"name": "r²SCAN+U (U = 2.5 eV on Fe), with Bader's analysis of the density", "program": "our DFT code", "known_error": "In our tests on over 100 crystals, our DFT code's and VASP's mean charges of an element differed by 0.01 e in the median, and by about 0.3 e at most, in perchlorates, where our DFT code's match a calculation with all the electrons."}, "notes": ["Sites are numbered by element in the order of the structure's list, and are given only where an element's atoms differ by 0.05 e or more.", "A Bader charge is not an oxidation state: in a salt it's usually smaller, and in an alloy it also counts how the atoms share the space.", "Our own script averages the atoms' charges, and gives any maximum of the density on a bond between two like atoms of a non-metal or metalloid to those atoms.", "The remaining notes are on the crystal's structure and ground state.", "In our tests on oxides, the gap in r²SCAN with a U missed measured ones by 0.5 eV on average, and was about as often too wide as too narrow.", "r²SCAN+U can choose the wrong magnetic order, or give one to a crystal that really has none."], "structure": {"cell": {"a": 7.362, "b": 8.016, "c": 9.606, "beta": 111.85}, "sites": [["Ag", "4e", 0.2009, 0.0259, 0.1841], ["Fe", "4e", 0.2405, 0.008, 0.7478], ["P", "4e", 0.1754, 0.7079, 0.9521], ["P", "4e", 0.4235, 0.2465, 0.0428], ["O", "4e", 0.0366, 0.5843, 0.8456], ["O", "4e", 0.141, 0.6114, 0.3962], ["O", "4e", 0.1879, 0.6973, 0.113], ["O", "4e", 0.311, 0.2094, 0.8785], ["O", "4e", 0.3133, 0.1336, 0.6028], ["O", "4e", 0.3821, 0.6536, 0.9446], ["O", "4e", 0.4887, 0.0892, 0.1393]], "relaxed_in": "r²SCAN+U (U = 2.5 eV on Fe)", "starting_structure": "a measured one from the Crystallography Open Database"}, "values": {"mean_charges_e": {"Ag": 0.76, "Fe": 2.08, "P": 3.88, "O": -1.52}, "charges_of_unlike_sites_e": {"O1": -1.5, "O2": -1.5, "O3": -1.5, "O4": -1.5, "O5": -1.51, "O6": -1.61, "O7": -1.49}, "mean_basin_volumes_Å3": {"Ag": 19.3, "Fe": 7.5, "P": 2.8, "O": 14.2}}, "ground_state": {"method": "r²SCAN+U", "program": "our DFT code", "energy_above_hull_meV_per_atom": 0, "magnetic_order": "antiferromagnetic"}, "run_times": {"this_property": ["Our DFT code, r²SCAN+U single point with Bader charges (44 atoms, 72 k-points, spin-polarised): 1.8 min on 16 vCPUs (AMD EPYC)."]}}